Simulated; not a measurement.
{"formula": "AgIn3P2Se2", "space_group": "P-4m2", "property": "vacancy", "of": {"defect": "Ag vacancy", "charge": 0}, "method": {"name": "r²SCAN+rVV10 supercell, relaxed in a fixed cell", "program": "dft", "known_error": "In 25 pure metals the vacancy's energy was 0.3 eV from the measured one on average and up to 1.1 eV off, and five vacancies other than O's in compounds with a gap were 0.2 to 1.1 eV too low; no alloy or metallic compound was checked, and of magnetic compounds only two oxides, whose O vacancies were 0.3 and 0.9 eV too high."}, "notes": ["It is in a supercell of 64 atoms that repeats every 11.8 Å.", "This functional tends to spread holes that may really be localised, with a distortion and a deep level, and no starting structure was made to localise a single one.", "Only the neutral defect was calculated, though in a crystal with a gap a charged one may cost less.", "The remaining notes are on the crystal's structure and ground state.", "r²SCAN+rVV10 puts Cu's and Ag's filled d levels too high, so such a compound's gap is typically 0.6 to 1.1 eV too narrow, and can close."], "caution": "Some of these results are doubtful; see the notes after them.", "values": {"formation_energy_with_its_atom_put_in_its_element_eV": 0.55, "the_same_with_no_atom_moved_eV": 0.92, "element_as": "fcc Ag (space group Fm-3m)", "change_of_net_moment_muB": null}, "structure": {"cell": {"a": 4.175, "c": 12.172}, "sites": [["Ag", "1a", 0, 0, 0], ["In", "1d", 0, 0, 0.5], ["In", "2f", 0.5, 0.5, 0.2597], ["P", "2g", 0, 0.5, 0.3795], ["Se", "2g", 0, 0.5, 0.8686]], "relaxed_in": "r²SCAN+rVV10", "starting_structure": "a calculated one, made by putting other elements into a structure from the Materials Project or the Crystallography Open Database and relaxing it with the learned potential PET-OMat"}, "ground_state": {"method": "r²SCAN+rVV10", "program": "dft", "energy_above_hull_meV_per_atom": 12, "magnetic_order": "none"}, "notes_on_the_results": {"notes": ["Relaxing moves the nearest atoms: 4 Se by 0.24 Å inwards.", "It has no moment in this cell, where both spins share an odd number of electrons equally, though a lone vacancy would have at least one unpaired. The crystal's gap in r²SCAN+rVV10 is 0.44 eV, and the vacancy leaves 1.0 holes in the valence band or near it. Electrons or holes crowd the band of so small a cell, and an estimate of that, 0.15 eV, has been taken off the energy. Even so, the vacancy's energy can lie 0.5 eV from a lone one's.", "A learned potential (PET-OMat) gave DFT its first guess, and found no other low minimum by pushing the atoms around this vacancy.", "The crystal lies above a mixture that has elemental Ag, so Ag's chemical potential in it may be above the element's, which would raise the energy by as much."]}, "run_times": {"this_property": ["The learned potential PET-OMat, relaxations of a supercell with a vacancy (63 atoms, 1 defect position): 43 s on 16 vCPUs (AMD EPYC).", "r²SCAN+rVV10 relaxation in a fixed cell, 2 runs (8 k-points, 5 steps): 41 s (63 atoms) and 43 s (64 atoms) on 16 vCPUs (AMD EPYC).", "r²SCAN+rVV10 single point, 4 runs (63 atoms): from 20 s (8 k-points) to 51 s (36 k-points) on 16 vCPUs (AMD EPYC), summing to 2.5 min.", "r²SCAN+rVV10 single point, 2 runs (8 atoms): 10 s (64 k-points) and 18 s (288 k-points) on 4 vCPUs (AMD EPYC).", "Together these used 76 vCPU-minutes.", "Its runs, timed or not, include those on the perfect crystal, but not any shared ones behind its element's energy."]}}